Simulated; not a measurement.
{"formula": "V2O5", "space_group": "C2/m", "property": "point defect", "of": {"defect": "interstitial V"}, "method": {"name": "r²SCAN+rVV10 supercell at one k-point, searched from several starting structures in PBEsol, relaxed in VASP, given its energies by single points in our DFT code, corrected for its size, and set against HSE06's band edges", "program": "VASP 6.6.1 for the supercells' structures, with our DFT code for their energies, our DFT code for the band edges and the permittivity, and pydefect 0.10.1 for the correction", "known_error": "This sort of defect wasn't checked systematically, but donors' levels deeper than 0.1 eV were 0.4 eV from measured ones on average, and anion vacancies' 0.6 eV; formation energies were 0.5 eV off for Schottky and Frenkel pairs, nearly all in halides, and a like calculation of neutral oxygen vacancies was 0.8 eV off. All those tests but the oxygen vacancies' had VASP's energies for the supercells, and not our DFT code's. The cells weren't relaxed again in our DFT code, which would usually change the energies only slightly. A capture's relaxation and emission peak are more sensitive to that."}, "notes": ["Charges from +5 to +1 were calculated, in a supercell of 70 atoms whose images lie 10.4 Å apart. There, at one mean-value k-point, away from Γ, VASP relaxed 22 defect structures with PBEsol, and then, with r²SCAN+rVV10, the best at each charge that the defect held. A relaxation stops, often at its first step in the second functional, once it is predicted to gain under 4 meV more in the first or 8 meV in the second, and that gain is counted. One that runs out of steps may have up to 50 meV left. The size correction (after Kumagai and Oba) uses a static permittivity of 5 to 25 by axis.", "The remaining notes are on the crystal's structure and ground state.", "The gap in r²SCAN+rVV10 is typically 20 to 30% too narrow, by our tests."], "caution": "Some of these results are doubtful; see the notes after them.", "values": {"host_band_gap_eV": 3.14, "stable_charges": [5, 3, 2, 1], "further_charges_may_be_stable": true, "transition_levels": [{"charges": "+5/+3", "above_valence_band_eV": null, "below_conduction_band_eV": null}, {"charges": "+3/+2", "above_valence_band_eV": 2.04, "below_conduction_band_eV": 1.1}, {"charges": "+2/+1", "above_valence_band_eV": null, "below_conduction_band_eV": null}], "formation_energy_with_fermi_level_at_valence_band_top_eV": {"+5": null, "+4": -5.58, "+3": -4.14, "+2": -2.1, "+1": null}, "formation_energy_with_fermi_level_in_mid_gap_eV": null, "growth_for_these_energies": {"chemical_potentials_from_elements_at_0_K_eV": {"V": -6.04}, "in_equilibrium_with": ["solid V₃O₇ from the Materials Project"]}, "unpaired_electrons": {"+5": 0, "+3": 2, "+2": 3}, "capture_of_a_carrier": {"charge_before": 4, "captures": "electron", "zero_phonon_line_eV": 1.7, "relaxation_energy_eV": 0.36, "mean_phonon_energy_meV": 66, "huang_rhys_factor": null, "classical_barrier_to_nonradiative_capture_eV": null, "emission_peak_if_radiative_eV": 1.34, "emission_width_at_300_K_eV": 0.39}}, "structure": {"cell": {"a": 11.509, "b": 3.539, "c": 4.241, "beta": 90.38}, "sites": [["V", "4i", 0.1483, 0, 0.1091], ["O", "2a", 0, 0, 0], ["O", "4i", 0.1467, 0, 0.4811], ["O", "4i", 0.3186, 0, 0.9988]], "relaxed_in": "r²SCAN+rVV10", "starting_structure": "a calculated one from the Materials Project"}, "ground_state": {"method": "r²SCAN+rVV10", "program": "our DFT code", "energy_above_hull_meV_per_atom": 15, "magnetic_order": "none"}, "notes_on_the_results": {"notes": ["Aligned by the mean electrostatic potential, HSE06's valence-band top lies 0.67 eV below r²SCAN+rVV10's, and its conduction-band bottom 0.59 eV above r²SCAN+rVV10's, whose gap is 1.87 eV with the supercell's settings. Unless it is said below, a deep level stays put while those edges move, so its depth changes by that edge's shift.", "The formation energies and levels are from single points in our DFT code with r²SCAN+rVV10, at the same k-point, on the structures that VASP relaxed: the perfect cell's and the defect's at charges of +5, +4, +3, +2 and +1. The elements' energies are our DFT code's too, as the chemical potentials are. The structures, the spins, the orbitals that decide which states count, the band masses and the relaxation that follows a capture are VASP's. So are r²SCAN's own gap and band edges above.", "The level (+2/+1) isn't given: a further electron may well be held like the one before it, but this method can't show how deeply. It isn't known whether the defect can turn negative.", "At a charge of +3, with two unpaired electrons and 72% of the atoms' spin on one V, it has 7 O at 2.01 to 2.19 Å. At a charge of +2, with three unpaired electrons and 44% of the atoms' spin on one V, it has 7 O at 2.03 to 2.18 Å. At a charge of +5, it has 4 O at 1.64 to 1.96 Å, and 2 O atoms have moved 0.9 to 1.0 Å towards it.", "By these energies the crystal can't form from O₂ at 1000 K and 1 bar (−1.10 eV for O), so the growth that needs the least of that gas is taken, whether or not it is the best. From its element at 0 K, whatever else that would form, it costs 6.04 eV less.", "At a charge of +4 the defect can capture an electron from the conduction-band bottom, which frees 1.70 eV. The atoms then move, by 1.3 amu^½ Å in mass-weighted distance, and give 0.36 eV to phonons, so the emission peaks at 1.34 eV. Of that relaxation, 0.05 eV is the correction for the cell's size, mostly for the ions' polarisation beyond it. The motion and its forces are only those within the cell. By the forces that set off that motion, the phonons' mean energy is 66 meV. That makes the band 0.36 eV wide at half its height in the cold, and 0.39 eV at 300 K. The classical barrier to capture and the Huang–Rhys factor are too sensitive to the small forces that were left on the initial structure to be given. Any error in HSE06's gap passes into these energies. This capture is at the level (+4/+3), 1.44 eV above the valence-band top and 1.70 eV below the conduction-band bottom. That isn't among the levels above, since the state at a charge of +4 misses being stable by 0.43 eV where it comes nearest. In that state, with one unpaired electron and 64% of the atoms' spin on one V, it has 7 O at 1.94 to 2.15 Å, and 2 O atoms have moved 0.8 Å towards it. Stiff modes rule the phonons' mean energy, so a Huang–Rhys factor made from it would be a lower bound. This isn't the light of a transition within V's own d or f shells, which wasn't calculated. In our tests in GaN, this method's emission peaks were 0.15 to 0.9 eV too low.", "Where V has a partly filled d or f shell, its levels are less sure, since r²SCAN misplaces such a shell. At a charge of +5 the correction for the cell's size is 2.4 eV. It takes the charge as a point, and hasn't been tested here at so high a charge, so what rests on that state is less sure than usual.", "These further numbers aren't settled. By r²SCAN+rVV10's own states, at +5, +4, +3, +2 and +1, (+2/+1) lies 1.74 eV inside the conduction band. A carrier in a wide orbital is counted from its band edge there, and moves with it from r²SCAN to HSE06. The energy of so spread an electron depends on the cell. At its one k-point, the perfect crystal's lowest empty level lies 0.05 eV above the conduction-band bottom.", "Whether a charge more negative than +1 is stable isn't known, since that turns on an energy that this method can't give.", "These numbers aren't settled, and are only for information. With the Fermi level at the valence-band top, the formation energy came out at 0.78 eV or less at a charge of +1 and 3.78 eV or less at 0. A bound isn't a run's energy, but that of the next charge with a weakly bound carrier added.", "With the Fermi level near enough to the valence-band top its energy is below zero, so it would form until it had pushed the Fermi level back.", "The size correction reaches 2.4 eV, so the energy at a charge of +5 and +4 is less sure. Only its likeliest places were calculated, so a lower one may have been missed. Only the nearest neighbours are listed, so longer bonds may be left out. In such a compound of V, HSE06's gap may be too wide as well as too narrow, and the levels' depths err with it. The edges' error also passes into the formation energies of charged states, and of those with a shallow or localised carrier.", "At one or more charges, the potentials at the distant atoms, on which the correction for the supercell's size is aligned, disagree among themselves. So that correction is unusually uncertain there, and the values that it's likeliest to spoil aren't given.", "The remaining notes are on the crystal's structure and ground state.", "The crystal's relaxation began in space group P-1 with 14 atoms in the primitive cell, and ended within 0.03 Å of the higher symmetry of space group C2/m.", "The crystal lies 15 meV per atom above another structure of this formula, one from our own calculations in space group P4/n."]}, "run_times": {"this_property": ["Our DFT code, r²SCAN single point, 2 runs (7 atoms): 4 s (120 k-points) and 8 s (480 k-points) on 4 vCPUs (AMD EPYC).", "Our DFT code, r²SCAN single point with band energies, 3 runs (7 atoms): from 4 s (192 k-points, bands at 4 k-points) to 7 s (120 k-points, bands at 165 k-points) on 4 vCPUs, summing to 16 s.", "Our DFT code, HSE06 single point with band energies (7 atoms, 120 k-points, bands at 3 k-points): 30 s on 16 vCPUs (AMD EPYC).", "Our DFT code, r²SCAN DFPT Γ-point phonons, permittivity and Born charges with their ground state (7 atoms, 200 k-points, further k-points of its own for the field's response): 40 s on 4 vCPUs (Intel Xeon 6975P-C).", "pydefect, finite-size charge corrections, 29 runs: 2 to 3 s each on 4 vCPUs (AMD EPYC), summing to 72 s.", "Our DFT code, r²SCAN+rVV10 single point, 6 runs (1 k-point): from 17 s (70 atoms) to 2.1 min (71 atoms, spin-polarised, charged cell) on 4 vCPUs (Intel Xeon), summing to 8.1 min.", "Our DFT code, r²SCAN+rVV10 single point with band energies (7 atoms, 192 k-points, bands at 4 k-points): 4 s on 4 vCPUs (Intel Xeon).", "Its runs, timed or not, include those on the perfect crystal, and any on an element, but not those behind its hull of competing phases."]}}